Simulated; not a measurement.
{"series": "Core levels of the products of the adsorption of the compounds MCl4 on bare bixbyite In₂O₃(111)", "what_changes": "the central atom M", "about": "These values are gathered from the members' own records, and the series may have further members that aren't given here. A pair of members is compared in the methods that have both. The methods disagree on it if two put it in opposite orders, each by more than any stated margin, and it's otherwise too close to tell if one is within that margin. Signs are counted likewise. A percentage is null where the mean size is within the margin. Agreement between methods doesn't show that they're right.", "quantities": [{"quantity": "shift of the named atom's line from the free molecule's, in eV", "methods_and_checks": ["Plane-wave PAW DFT in VASP 6.6.1, as the difference of total energies with and without a core hole, corrected on a surface for the hole's periodic images. Each functional takes the same structure, which r²SCAN+rVV10 in our DFT code relaxed, mostly from a learned potential's proposal. Each element's binding energies are tied to one measured line, so the functionals' agreement on their size shows little, and it's their changes between members that test them. The runs have a frozen core, and on our test molecules r²SCAN's 2p shifts of Al, Si, P and S were on average 6 to 7% larger than all-electron PySCF's, by up to 0.6 eV, and some metals' were off by as large a share or more. A small shift whose initial- and final-state parts nearly cancel can be off by a larger one. A member with unlike atoms of an element gives the sort that its note names. Unless the quantity names an element, that atom can be of another element from one member to the next, as the one that binds comes first. Outside metals each face has its own zero, its vacuum level, so a change of binding energy between faces includes that of their potentials, and spectra wouldn't show it as it stands. Members can differ in their site and coverage, and their own records have the known errors."], "members": [{"member": "SiCl4", "note": "2p3/2 of Si in Cl3Si, bonded to 3 Cl, and to O of the surface; counted from free SiCl4's Si bonded to 4 Cl; its sort is unchecked against measurements", "r²SCAN": -1.37, "HSE06": -1.38, "PBEsol": -1.42}, {"member": "TiCl4", "note": "2p3/2 of Ti in Cl3Ti, bonded to 3 Cl, and to 3 O of the surface; counted from free TiCl4's Ti bonded to 4 Cl; its own record has a doubt; its sort is unchecked against measurements. Its energy was slow to settle, probably as electrons drifted into a level that the hole pulls down, so every functional's value may include some or all of that transfer.", "r²SCAN": -1.95, "HSE06": -1.76, "PBEsol": -1.93}, {"member": "ZrCl4", "note": "3d5/2 of Zr in Cl3Zr, bonded to 3 Cl, and to 3 O of the surface; counted from free ZrCl4's Zr bonded to 4 Cl; its sort is unchecked against measurements", "r²SCAN": -1.93, "HSE06": -1.91, "PBEsol": -1.93}, {"member": "HfCl4", "note": "4f7/2 of Hf in Cl3Hf, bonded to 3 Cl, and to 3 O of the surface; counted from free HfCl4's Hf bonded to 4 Cl; its sort is unchecked against measurements", "r²SCAN": -2.1, "HSE06": -2.13, "PBEsol": -2.11}], "agreement": {"margin": 0.1, "all methods": {"on_each_member's_sign": {"agree": 4, "disagree": 0}, "on_each_pair's_order": {"agree": 5, "disagree": 0, "too_close_to_tell": 1}}, "HSE06 against r²SCAN": {"on_each_member's_sign": {"agree": 4, "disagree": 0}, "on_each_pair's_order": {"agree": 5, "disagree": 0, "too_close_to_tell": 1}, "mean_difference": 0.0425, "mean_absolute_difference_as_percent_of_the_mean_size": 3.4, "mean_absolute_difference_in_changes_between_members_as_percent_of_their_mean_size": 31.2}, "PBEsol against r²SCAN": {"on_each_member's_sign": {"agree": 4, "disagree": 0}, "on_each_pair's_order": {"agree": 5, "disagree": 0, "too_close_to_tell": 1}, "mean_difference": -0.01, "mean_absolute_difference_as_percent_of_the_mean_size": 1.1, "mean_absolute_difference_in_changes_between_members_as_percent_of_their_mean_size": 10.0}}}, {"quantity": "Cl 2p3/2 binding energy from the clean face's vacuum level, in eV", "methods_and_checks": ["Plane-wave PAW DFT in VASP 6.6.1, as the difference of total energies with and without a core hole, corrected on a surface for the hole's periodic images. Each functional takes the same structure, which r²SCAN+rVV10 in our DFT code relaxed, mostly from a learned potential's proposal. Each element's binding energies are tied to one measured line, so the functionals' agreement on their size shows little, and it's their changes between members that test them. The runs have a frozen core, and on our test molecules r²SCAN's 2p shifts of Al, Si, P and S were on average 6 to 7% larger than all-electron PySCF's, by up to 0.6 eV, and some metals' were off by as large a share or more. A small shift whose initial- and final-state parts nearly cancel can be off by a larger one. A member with unlike atoms of an element gives the sort that its note names. Unless the quantity names an element, that atom can be of another element from one member to the next, as the one that binds comes first. Outside metals each face has its own zero, its vacuum level, so a change of binding energy between faces includes that of their potentials, and spectra wouldn't show it as it stands. Members can differ in their site and coverage, and their own records have the known errors."], "members": [{"member": "SiCl4", "note": "2p3/2 of Cl, bonded to 2 In of the surface; its sort is unchecked against measurements", "r²SCAN": 203.36, "HSE06": 203.32, "PBEsol": 203.39}, {"member": "TiCl4", "note": "2p3/2 of Cl, bonded to 2 In of the surface; its sort is unchecked against measurements", "r²SCAN": 203.54, "HSE06": 203.51, "PBEsol": 203.57}, {"member": "ZrCl4", "note": "2p3/2 of Cl, bonded to 2 In of the surface; its sort is unchecked against measurements", "r²SCAN": 203.33, "HSE06": 203.29, "PBEsol": 203.37}, {"member": "HfCl4", "note": "2p3/2 of Cl, bonded to 2 In of the surface; its sort is unchecked against measurements", "r²SCAN": 203.32, "HSE06": 203.28, "PBEsol": 203.37}], "agreement": {"margin": 0.1, "all methods": {"on_each_member's_sign": {"agree": 4, "disagree": 0}, "on_each_pair's_order": {"agree": 3, "disagree": 0, "too_close_to_tell": 3}}, "HSE06 against r²SCAN": {"on_each_member's_sign": {"agree": 4, "disagree": 0}, "on_each_pair's_order": {"agree": 3, "disagree": 0, "too_close_to_tell": 3}, "mean_difference": -0.0375, "mean_absolute_difference_as_percent_of_the_mean_size": 0.0, "mean_absolute_difference_in_changes_between_members_as_percent_of_their_mean_size": 4.3}, "PBEsol against r²SCAN": {"on_each_member's_sign": {"agree": 4, "disagree": 0}, "on_each_pair's_order": {"agree": 3, "disagree": 0, "too_close_to_tell": 3}, "mean_difference": 0.0375, "mean_absolute_difference_as_percent_of_the_mean_size": 0.0, "mean_absolute_difference_in_changes_between_members_as_percent_of_their_mean_size": 10.1}}}, {"quantity": "shift from the substrate's own line, of a surface atom that the species has changed, in eV", "methods_and_checks": ["Plane-wave PAW DFT in VASP 6.6.1, as the difference of total energies with and without a core hole, corrected on a surface for the hole's periodic images. Each functional takes the same structure, which r²SCAN+rVV10 in our DFT code relaxed, mostly from a learned potential's proposal. Each element's binding energies are tied to one measured line, so the functionals' agreement on their size shows little, and it's their changes between members that test them. The runs have a frozen core, and on our test molecules r²SCAN's 2p shifts of Al, Si, P and S were on average 6 to 7% larger than all-electron PySCF's, by up to 0.6 eV, and some metals' were off by as large a share or more. A small shift whose initial- and final-state parts nearly cancel can be off by a larger one. A member with unlike atoms of an element gives the sort that its note names. Unless the quantity names an element, that atom can be of another element from one member to the next, as the one that binds comes first. Outside metals each face has its own zero, its vacuum level, so a change of binding energy between faces includes that of their potentials, and spectra wouldn't show it as it stands. Members can differ in their site and coverage, and their own records have the known errors."], "members": [{"member": "SiCl4", "note": "3d5/2 of surface In bonded to 5 O, and to Cl of the species; its sort is unchecked against measurements", "r²SCAN": -0.03, "HSE06": -0.05, "PBEsol": -0.02}, {"member": "TiCl4", "note": "3d5/2 of surface In bonded to 5 O, and to Cl of the species; its sort is unchecked against measurements", "r²SCAN": 0.32, "HSE06": 0.31, "PBEsol": 0.3}, {"member": "ZrCl4", "note": "3d5/2 of surface In bonded to 5 O, and to Cl of the species; the mean of 1 at -0.08 and 3 at 0.47 in r²SCAN; its sort is unchecked against measurements", "r²SCAN": 0.33, "HSE06": 0.33, "PBEsol": 0.3}, {"member": "HfCl4", "note": "3d5/2 of surface In bonded to 5 O, and to Cl of the species; the mean of 1 at -0.08 and 3 at 0.47 in r²SCAN; its sort is unchecked against measurements", "r²SCAN": 0.33, "HSE06": 0.33, "PBEsol": 0.31}], "agreement": {"margin": 0.1, "all methods": {"on_each_member's_sign": {"agree": 3, "disagree": 0, "too_close_to_tell": 1}, "on_each_pair's_order": {"agree": 3, "disagree": 0, "too_close_to_tell": 3}}, "HSE06 against r²SCAN": {"on_each_member's_sign": {"agree": 3, "disagree": 0, "too_close_to_tell": 1}, "on_each_pair's_order": {"agree": 3, "disagree": 0, "too_close_to_tell": 3}, "mean_difference": -0.0075, "mean_absolute_difference_as_percent_of_the_mean_size": 3.0, "mean_absolute_difference_in_changes_between_members_as_percent_of_their_mean_size": 6.4}, "PBEsol against r²SCAN": {"on_each_member's_sign": {"agree": 3, "disagree": 0, "too_close_to_tell": 1}, "on_each_pair's_order": {"agree": 3, "disagree": 0, "too_close_to_tell": 3}, "mean_difference": -0.015, "mean_absolute_difference_as_percent_of_the_mean_size": 7.9, "mean_absolute_difference_in_changes_between_members_as_percent_of_their_mean_size": 11.0}}}]}